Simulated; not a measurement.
{"formula": "Ca3AsN", "space_group": "Pm-3m", "property": "elastic stiffness", "method": {"name": "r²SCAN, from the stresses under strains of about 1% with the atoms relaxed, at 0 K", "program": "dft", "known_error": "In our tests of r²SCAN on semiconductors and insulators without moments, the bulk modulus was typically 6% from the measured one (167 crystals), and the shear modulus 4%, mostly too high (57)."}, "notes": ["The constants are the independent ones, in Voigt's notation.", "The first three moduli are a polycrystal's, as Hill's means of Reuss's and Voigt's bounds, and they give the sound speeds and the Debye temperature. The hydrostatic bulk modulus is a single crystal's, in the limit of zero pressure. The minimum conductivity is Cahill's estimate of what vibrations alone would carry in the same solid fully disordered, at high temperature, and isn't the crystal's.", "An elastically stable crystal can still have unstable vibrations.", "The remaining notes are on the crystal's structure and ground state.", "A real form can lie above another if it is made at high pressure or temperature. DFT can also misrank two forms, as r²SCAN puts rutile above anatase, and hcp Co above bcc."], "structure": {"cell": {"a": 4.738}, "sites": [["Ca", "3c", 0, 0.5, 0.5], ["As", "1a", 0, 0, 0], ["N", "1b", 0.5, 0.5, 0.5]], "relaxed_in": "r²SCAN", "starting_structure": "a calculated one from the Materials Project"}, "values": {"bulk_modulus_GPa": 66.4, "shear_modulus_GPa": 57.0, "young_modulus_GPa": 133, "poisson_ratio": 0.17, "elastically_stable": true, "elastic_constants_GPa": {"C11": 153, "C12": 23.3, "C44": 52.4}, "density_g_per_cm3": 3.26, "hydrostatic_bulk_modulus_GPa": 66.4, "bulk_modulus_bounds_GPa": [66.4, 66.4], "shear_modulus_bounds_GPa": [56.6, 57.3], "universal_anisotropy_index": 0.06, "bulk_over_shear_modulus": 1.17, "young_moduli_along_x_y_z_GPa": [146, 146, 146], "linear_compressibilities_along_x_y_z_per_TPa": [5.02, 5.02, 5.02], "longitudinal_sound_speed_km_per_s": 6.6, "transverse_sound_speed_km_per_s": 4.18, "mean_sound_speed_km_per_s": 4.6, "debye_temperature_K": 494, "minimum_lattice_thermal_conductivity_W_per_m_K": 1.1}, "ground_state": {"method": "r²SCAN", "program": "dft", "energy_above_hull_meV_per_atom": 6, "magnetic_order": "none"}, "notes_on_the_results": {"notes": ["The remaining notes are on the crystal's structure and ground state.", "The crystal lies 6 meV per atom above another structure of this formula, a measured one (COD 1005009) in space group Pnma.", "At its size, the gap in r²SCAN is typically 20 to 40% too narrow, by our tests, and can be under half the real one."]}, "run_times": {"this_property": ["r²SCAN relaxation in a fixed cell for the elastic constants, 2 runs (5 atoms, 256 k-points, 1 step): 8 s each on 4 vCPUs (AMD EPYC)."]}}